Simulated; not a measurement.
{"series": "The residual resistivity of OsSi (CsCl type) as it loses its order", "what_changes": "the long-range chemical order, and lastly the lattice", "about": "These values are gathered from the members' own records, and the series may have further members that aren't given here. A pair of members is compared in the methods that have both. The methods disagree on it if two put it in opposite orders, each by more than any stated margin, and it's otherwise too close to tell if one is within that margin. Signs are counted likewise. A percentage is null where the mean size is within the margin. Agreement between methods doesn't show that they're right.", "quantities": [{"quantity": "the residual resistivity, in µΩ·cm", "methods_and_checks": [{"for": ["an order of 0.75"], "about": "The Kubo–Greenwood formula on plane-wave DFT in VASP, with our own extrapolation from an added scattering rate η to none, in three random supercells of about 200 sites, with their atoms at rest after relaxations by a learned potential and then PBEsol. The cells' scatter leaves a value unsure by several per cent or more, in all the methods alike, so close members' order is unsure. We didn't calculate whether a crystal would hold so much disorder. We compared about 680 of our results with about 3 defects for each 100 sites, in PBEsol, with the dilute limit by another method and program, which they needn't match exactly. In hosts with ample carriers, about 530 defects with no spin gave a median of 0.99 times that limit, with four fifths between 0.78 and 1.22 times, and all between 0.3 and 2.5. Another 70 weak scatterers, whose limit is under 5 µΩ·cm, gave 0.8 to 2.3 times, and 34 that were run with spin 0.2 to 1.9. In semimetals and other hosts with few carriers, 46 gave 0.1 to 3.3 times. That leaves out the cases that we call unresolved and ten whose guests lay in another place, and no larger amount was compared. The functionals share these errors, so their spread is no bound on them. This method narrowly passed its lab check on crystals. r²SCAN (or PBEsol, for three with moments) was off by a factor of 1.32 on average, where our limit for passing is 1.35, against the measured residual resistivities of 21 crystals with 2 to 26% of vacancies or solutes. It gave 0.6 to 1.3 times the measured value, but 3.5 times for one nitride whose perfect crystal is unstable. It put in the right order all ten pairs that differ only in amount, and whose measured values differ by over 20%. None had interstitials or exchanged atoms, and none was of NiAl, TiN, Ru, Mo, Rh or Ir."}, {"for": ["amorphous"], "about": "The Kubo–Greenwood formula on plane-wave DFT in VASP, with our own extrapolation from an added scattering rate η to none, in three glasses of about 140 atoms that a learned potential quenched, with their atoms at rest after relaxations by a learned potential and then PBEsol. The cells' scatter leaves a value unsure by several per cent or more, in all the methods alike, so close members' order is unsure. We haven't tested the size of the glass's cell, or the speed of its quench. This method missed its lab check on glasses. r²SCAN (or PBEsol, for one with moments) was off by a factor of 1.5 on average, where our limit for passing is 1.35, against the measured resistivities of 14 amorphous alloys of transition metals with Si, Al or N. It was too low for 12 of them, and sevenfold too low for the richest in Si. It also put two of Ti with Si in the wrong order, among three pairs that differ only in composition. All were of two elements, only one had N, and none had Cu, Ru, Rh, Ir, B, C, O or two transition metals."}], "members": [{"member": "an order of 0.75", "note": "Above about 300 µΩ·cm, localisation and the functionals' too small gaps matter, so the true value may be far higher. Spin–orbit coupling, which these values lack, raised the resistivity of a lone defect of their sort by 135% in our other runs. In the relaxation up to 11% of a cell's atoms on sites moved by over 0.6 Å, so the lattice has partly rebuilt itself, and the name says only how it began.", "PBEsol": 298.0, "r²SCAN": 336.0, "LDA": 287.0}, {"member": "amorphous", "note": "Above about 300 µΩ·cm, localisation and the functionals' too small gaps matter, so the true value may be far higher. A relaxation stopped early, with forces of up to 0.18 eV/Å and pressures of up to 0.2 GPa.", "r²SCAN": 388.0, "PBEsol": 358.0, "LDA": 351.0}], "agreement": {"margin": 2.0, "all methods": {"on_each_member's_sign": {"agree": 2, "disagree": 0}, "on_each_pair's_order": {"agree": 1, "disagree": 0}}, "r²SCAN against PBEsol": {"on_each_member's_sign": {"agree": 2, "disagree": 0}, "on_each_pair's_order": {"agree": 1, "disagree": 0}, "mean_difference": 34.0, "mean_absolute_difference_as_percent_of_the_mean_size": 10.4, "mean_absolute_difference_in_changes_between_members_as_percent_of_their_mean_size": 13.3}, "LDA against PBEsol": {"on_each_member's_sign": {"agree": 2, "disagree": 0}, "on_each_pair's_order": {"agree": 1, "disagree": 0}, "mean_difference": -9.0, "mean_absolute_difference_as_percent_of_the_mean_size": 2.7, "mean_absolute_difference_in_changes_between_members_as_percent_of_their_mean_size": 6.7}}}]}